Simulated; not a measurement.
{"title": "Os dissolved in Mo₃Si", "series": ["Guests in Mo₃Si, between the sites", "Guests in Mo₃Si, on the Mo site", "Guests in Mo₃Si, on the Si site", "Os in silicides, between the sites", "Os in silicides, on a metal's site", "Os in silicides, on a non-metal's site"], "method": "Plane-wave PAW DFT in our DFT code, in a neutral periodic cell of the ideal crystal, of fixed size, at 0 K, with no zero-point energy or spin–orbit coupling. The learned potential PET-MAD-S 1.6 proposed starting structures, and gives none of the values. r²SCAN relaxed them with quicker settings: a 2×2×2 k-mesh, a smearing of 0.2 eV, coarser grids, larger cores for a host's late metals, and plane waves that fade out around 390 eV. r²SCAN's energies are single points at those structures, on a 5×5×5 mesh (interpolated from a coarser one) with that cutoff at 570 eV and a search for lower electronic and magnetic states, and are extrapolated from a smearing of 0.1 eV to none. PBEsol, RPBE and optB86b-vdW gave single points on the coarse mesh, with spin only where r²SCAN has moments and with those structures stretched to each one's own lattice, and take r²SCAN's correction for the mesh.", "definitions": "A solution energy is that of putting one guest atom in the crystal, and is positive where that costs energy. The guest comes from hexagonal close-packed Os. A removed host atom goes to a reservoir at either of two limits. Each is where the host meets that pure element (body-centred cubic Mo; diamond-cubic Si) or, if that comes first, where the other element's vacancies cost nothing. Each method has its own limits, which are named as in r²SCAN. These are outer bounds, which ignore antisites, the host's other compounds and any that the guest would form. A relaxation volume is by how much the defect would swell a free crystal, from the cell's pressure. The strain energy is roughly what that swelling would take off the solution energy, and hasn't been taken off. A route's highest saddle includes the making of any vacancy, and so is its activation energy in equilibrium, along its easiest direction. Routes and sites that aren't listed aren't compared, and may be lower.", "known_errors": "These solution energies haven't been checked against measurements. Interstitials' barriers in compounds haven't been checked against measurements. In compounds, activation energies were on average 51% off the measured ones, and 9 of 10 were too high. That misses our mark for the values. In tests, a final mesh 1.6 times as dense moved 9 solution energies by 0.03 eV on average (0.9% of their size, and 0.06 eV at most). Cells of twice the size moved 15 solution energies by 0.05 eV on average (1.4% of their size, and 0.19 eV at most). VASP in our DFT code's place moved 9 solution energies by 0.01 eV on average (0.3% of their size, and 0.03 eV at most).", "doubts": ["Some of these results are doubtful; see the notes after them."], "host": {"name": "Mo₃Si", "structure": "Cr₃Si type (A15)", "space_group": "Pm-3n (223)", "r²SCAN lattice constants, Å": [4.884, 4.884, 4.884], "r²SCAN bulk modulus, GPa": 264, "supercell": "128 sites, at least 13.81 Å from their images", "formation energy, eV per atom": {"r²SCAN": -0.33, "PBEsol": -0.37, "RPBE": -0.31, "optB86b-vdW": -0.31}, "r²SCAN mean Bader charges, e": {"Mo": 0.2, "Si": -0.62}, "r²SCAN chemical potentials, in eV from the pure elements'": {"Mo-rich": {"Mo": 0.0, "Si": -1.32}, "Si-rich": {"Mo": -0.44, "Si": 0.0}}}, "sites": {"on the Mo site": {"solution energy, eV": {"against pure Mo": {"r²SCAN": 0.88, "PBEsol": 0.94, "RPBE": 0.86, "optB86b-vdW": 0.9}, "Mo-rich": {"r²SCAN": 0.88, "PBEsol": 0.94, "RPBE": 0.86, "optB86b-vdW": 0.9}, "Si-rich": {"r²SCAN": 0.44, "PBEsol": 0.44, "RPBE": 0.45, "optB86b-vdW": 0.49}}, "agreement": "r²SCAN, PBEsol, RPBE and optB86b-vdW put its value against pure Mo from 0.86 to 0.94 eV, a spread of 9% of r²SCAN's value.", "in r²SCAN": {"guest's nearest atoms' distances, Å": {"Mo": [2.47, 2.47, 2.99, 2.99, 2.99, 2.99, 2.99, 2.99, 2.99, 2.99], "Si": [2.72, 2.72, 2.72, 2.72]}, "guest's Bader charge, e": -0.96, "guest's Bader volume, Å³": 18.1, "guest's moment, μB": 0.0, "relaxation volume, Å³": -1.2, "those distances in the perfect crystal, Å": {"Mo": [2.44, 2.44, 2.99, 2.99, 2.99, 2.99, 2.99, 2.99, 2.99, 2.99], "Si": [2.73, 2.73, 2.73, 2.73]}, "guest's distance from the site, Å": 0.0, "largest move of a host atom, Å": 0.03, "strain energy of the fixed cell, eV": 0.0, "atoms around the guest (x y z from it, Å)": "Mo -2.47 0.00 0.00; Mo 2.47 0.00 0.00; Si -1.21 0.00 -2.44; Si -1.21 0.00 2.44; Si 1.22 -2.43 0.00; Si 1.22 2.43 0.00; Mo -1.22 -2.44 -1.22; Mo -1.22 -2.44 1.22; Mo -1.22 2.44 1.22; Mo -1.22 2.44 -1.22; Mo 1.22 -1.22 -2.43; Mo 1.22 -1.22 2.43; Mo 1.22 1.22 -2.43; Mo 1.22 1.22 2.43"}}, "on the Si site": {"solution energy, eV": {"against pure Si": {"r²SCAN": 1.87, "PBEsol": 2.01, "RPBE": 1.69, "optB86b-vdW": 1.74}, "Mo-rich": {"r²SCAN": 0.55, "PBEsol": 0.53, "RPBE": 0.47, "optB86b-vdW": 0.52}, "Si-rich": {"r²SCAN": 1.87, "PBEsol": 2.01, "RPBE": 1.69, "optB86b-vdW": 1.74}}, "agreement": "r²SCAN, PBEsol, RPBE and optB86b-vdW put its value against pure Si from 1.69 to 2.01 eV, a spread of 17% of r²SCAN's value.", "in r²SCAN": {"guest's nearest atoms' distances, Å": {"Mo": [2.75, 2.75, 2.75, 2.75, 2.75, 2.75, 2.75, 2.75, 2.76, 2.76, 2.76, 2.76]}, "guest's Bader charge, e": -1.23, "guest's Bader volume, Å³": 18.2, "guest's moment, μB": 0.0, "relaxation volume, Å³": 4.0, "those distances in the perfect crystal, Å": {"Mo": [2.73, 2.73, 2.73, 2.73, 2.73, 2.73, 2.73, 2.73, 2.73, 2.73, 2.73, 2.73]}, "guest's distance from the site, Å": 0.0, "largest move of a host atom, Å": 0.03, "strain energy of the fixed cell, eV": 0.01, "atoms around the guest (x y z from it, Å)": "Mo 1.24 0.00 -2.46; Mo 1.24 0.00 2.46; Mo -1.24 0.00 -2.46; Mo -1.24 0.00 2.46; Mo 0.00 -2.46 1.24; Mo 0.00 2.46 1.24; Mo 0.00 -2.46 -1.24; Mo 0.00 2.46 -1.24; Mo -2.46 1.24 0.00; Mo 2.46 1.24 0.00; Mo -2.46 -1.24 0.00; Mo 2.46 -1.24 0.00"}}, "added, as an interstitial": {"solution energy, eV": {"r²SCAN": 7.08, "PBEsol": 7.03, "RPBE": 6.45, "optB86b-vdW": 6.68}, "agreement": "r²SCAN, PBEsol, RPBE and optB86b-vdW put it from 6.45 to 7.08 eV, a spread of 9% of r²SCAN's value.", "in r²SCAN": {"form": "The guest is on a site of Si, 0.12 Å from its centre. Empty or shared site: Mo (2.9 Å from the guest). An atom of Si (2.3 Å from the guest) lies off the sites, 2.3 Å from an atom of Mo. An atom of Mo (3.9 Å from the guest) lies off the sites, 2.3 Å from an atom of Si.", "guest's nearest atoms' distances, Å": {"Si": [2.32], "Mo": [2.65, 2.7, 2.7, 2.71, 2.72, 2.76, 2.8, 2.82, 2.86, 2.89, 2.9]}, "guest's Bader charge, e": -1.41, "guest's Bader volume, Å³": 18.4, "guest's moment, μB": 0.0, "relaxation volume, Å³": 24.3, "atoms around the guest (x y z from it, Å)": "Si 1.86 0.58 -1.26; Mo -2.38 0.00 1.17; Mo 0.12 -1.25 2.39; Mo 0.12 1.25 2.39; Mo -1.13 -2.47 -0.07; Mo -2.38 0.01 -1.31; Mo -1.16 2.50 -0.05; Mo 0.08 -1.23 -2.51; Mo 2.59 -0.06 1.12; Mo 1.33 -2.53 -0.02; Mo 1.29 2.59 -0.01; Mo -0.02 1.30 -2.59", "strain energy of the fixed cell, eV": 0.26}}}, "compared": {"Mo-rich": {"lowest of these sites": {"r²SCAN": "Si site", "PBEsol": "Si site", "RPBE": "Si site", "optB86b-vdW": "Si site"}, "each route's highest saddle over the guest on its lowest site, eV": {"as an interstitial": {"r²SCAN": 7.7, "PBEsol": 7.71, "RPBE": 7.17, "optB86b-vdW": 7.33}, "by Mo vacancies": {"r²SCAN": 5.16, "PBEsol": 5.29, "RPBE": 4.75, "optB86b-vdW": 4.94}}, "lowest of these routes": {"r²SCAN": "by Mo vacancies", "PBEsol": "by Mo vacancies", "RPBE": "by Mo vacancies", "optB86b-vdW": "by Mo vacancies"}}, "Si-rich": {"lowest of these sites": {"r²SCAN": "Mo site", "PBEsol": "Mo site", "RPBE": "Mo site", "optB86b-vdW": "Mo site"}, "each route's highest saddle over the guest on its lowest site, eV": {"as an interstitial": {"r²SCAN": 7.81, "PBEsol": 7.79, "RPBE": 7.19, "optB86b-vdW": 7.36}, "by Mo vacancies": {"r²SCAN": 4.38, "PBEsol": 4.38, "RPBE": 3.95, "optB86b-vdW": 4.15}}, "lowest of these routes": {"r²SCAN": "by Mo vacancies", "PBEsol": "by Mo vacancies", "RPBE": "by Mo vacancies", "optB86b-vdW": "by Mo vacancies"}}}, "notes_on_the_results": {"doubts": ["With the quicker settings r²SCAN also found a structure 0.17 eV under the lowest interstitial, in which the defect has come apart or disordered the host. It isn't counted.", "The route as an interstitial has doubts, which its own record lists.", "The route by Mo vacancies has doubts, which its own record lists."]}, "run_times": ["r²SCAN relaxation of the perfect supercell, in our DFT code (128 atoms): 153 s on 16 vCPUs (Intel Xeon).", "r²SCAN single points at the full cutoff, on the fine mesh with a search for lower electronic states, and on the coarse mesh, in our DFT code, 8 runs (128 to 129 atoms): 48 to 58 s each on one H100.", "single points in PBEsol, RPBE, optB86b-vdW, in our DFT code, 4 runs (128 to 129 atoms): 13 to 43 s each on one H100.", "relaxations of a reference crystal or molecule in each functional, in our DFT code, 8 runs (1 to 8 atoms): 11 to 32 s each on 8 vCPUs (AMD EPYC, AMD EPYC 9755, Intel Xeon).", "a search for single sites' forms with the learned potential PET-MAD-S 1.6, which only proposes structures, 2 runs (128 atoms): 107 to 141 s each on 4 vCPUs (AMD EPYC).", "r²SCAN relaxations of one site, in our DFT code, 2 runs (128 atoms): 374 to 412 s each on 8 vCPUs (AMD EPYC 9755).", "a search for forms and paths with the learned potential PET-MAD-S 1.6, which only proposes structures, 2 runs (129 atoms): 2,244 to 2,604 s each on 8 vCPUs (Intel Xeon).", "a stretch of the search for the lowest path, which is many r²SCAN relaxations and elastic bands, in our DFT code (129 atoms): 652 s on one H100."]}